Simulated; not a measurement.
{"formula": "AuAs2", "space_group": "C2/c", "property": "orbital make-up of the electronic states", "method": {"name": "r²SCAN, with Löwdin's projections of the states", "program": "our DFT code", "known_error": "In our tests on 61 crystals, our DFT code and VASP agreed within 0.05 eV on a centre and 1 point on a share nine times in ten, but another choice of orbitals often changes a share by 10 to 60% of itself, and typically moves a centre by 0.1 eV, or by 0.3 for an early metal's d and 0.7 for a metal's p."}, "notes": ["Our DFT code projects the states on free atoms' orbitals, made orthogonal by Löwdin's method, and our own script averages over energy, so counts and shares are approximate.", "A shell's centre is the mean energy of the middle 80% of its filled states, over all its element's atoms, and its marks are the means around their 10% and 90% points. Its count includes its share of the bonds, so a formally empty shell has one too.", "Energies are from the Fermi level, and states are counted down to −12 eV, or −17 for As 4s and As 4p. A shell may have gaps between its marks, so its centre is a mean and needn't be a level. Weight in a distant band can pull a mark far out, and the centre too.", "Densities of states are of both spins, and are converged to about 5%, except beside narrow peaks and in dips. Those at the Fermi level are averaged over about 0.1 eV, so beside a steep edge they take in its tail.", "The rest of the states lies in shells that aren't named, such as most elements' outer s, or in no orbital, as between the atoms. Most metals' empty p shells aren't projected on, so their neighbours' counts and shares take in part of that weight.", "These states are calculated without spin–orbit coupling, which would split Au 5d."], "values": {"filled_shells": {"Au 5d": {"electrons_per_atom": 9.5, "centre_eV": -4.99, "lower_mark_eV": -6.4, "upper_mark_eV": -3.4}, "As 4s": {"electrons_per_atom": 1.8, "centre_eV": -11.48, "lower_mark_eV": -14.2, "upper_mark_eV": -4.7}, "As 4p": {"electrons_per_atom": 3.4, "centre_eV": -4.23, "lower_mark_eV": -8.5, "upper_mark_eV": -1.5}}, "states_at_the_fermi_level_per_eV_per_atom": 0.39, "mean_states_per_eV_per_atom_in_ranges_from_the_fermi_level": {"−1.5 to 0 eV": 0.22, "−0.3 to 0 eV": 0.36, "0 to 0.3 eV": 0.35, "0 to 1.5 eV": 0.33}, "shares_at_the_fermi_level_percent": {"As 4p": 61, "Au 5d": 17, "As 4s": 13, "the rest": 9}, "states_at_the_fermi_level_per_eV_per_atom_of_its_element": {"Au 5d": 0.2, "As 4s": 0.074, "As 4p": 0.35}}, "structure": {"cell": {"a": 7.294, "b": 6.533, "c": 6.556, "beta": 122.91}, "sites": [["Au", "4c", 0.25, 0.25, 0], ["As", "8f", 0.1979, 0.1185, 0.3389]], "relaxed_in": "r²SCAN", "starting_structure": "a calculated one, made by putting other elements into a structure from the Materials Project or the Crystallography Open Database and relaxing it with the learned potential PET-OMat"}, "ground_state": {"method": "r²SCAN", "program": "our DFT code", "energy_above_hull_meV_per_atom": 5, "magnetic_order": "none"}, "notes_on_the_results": {"notes": ["Within 1.5 eV of the Fermi level the density of states, per eV and atom and averaged over about 0.1 eV, is highest (0.39) at the upper end of that range. Within 1.5 eV of the Fermi level it is lowest (0.020) at −1.40 eV."]}, "run_times": {"this_property": ["Our DFT code, r²SCAN single point with density of states (6 atoms, 8×8×8 k-mesh, 15×15×15 k-mesh for the density of states): 27 s on 16 vCPUs (AMD EPYC)."]}}